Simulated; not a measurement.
{"formula": "Tl3CrS3", "space_group": "P2_1/m", "property": "relaxed structure and formation energy", "method": {"name": "r²SCAN+rVV10", "program": "our DFT code"}, "notes": ["A learned potential took the relaxation's first steps, and DFT finished it. No distortion of lower symmetry was looked for, except any that an order of spins or orbitals brings, so the crystal may be unstable against one.", "The values with spin–orbit coupling rest on a further run, with no atom moved and the spins started along c. All the others leave it out. In our tests on six compounds, our DFT code and VASP differed by 0.01 eV per atom on average in the coupling's effect on the formation energy.", "The hull is built from a list of measured and predicted phases of these elements, in the same method. Most of those were relaxed by a learned potential and then loosely by DFT, which in a few left the potential's cell as it was.", "In our tests the cohesive energies of 22 transition metals missed by 0.4 eV per atom on average, and a compound carries its elements' errors in proportion.", "Without spin–orbit coupling, which lowers free atoms of Tl, Pb, Bi and Po, the cohesive energy is too high.", "A label such as Tl1 counts that element's sites, in the structure's order.", "The formation energy is relative to hcp Tl, antiferromagnetic bcc Cr and orthorhombic S₈.", "Our list of phases has no other structure of this formula, so none was compared.", "Its gap is called direct or indirect in the zone of the magnetic cell, which is twice as large as the crystal's primitive cell and folds its bands.", "Without a U, the gap in r²SCAN+rVV10 of a compound with moments on an open d shell can be several times too narrow.", "r²SCAN+rVV10 can choose the wrong magnetic order, or give one to a crystal that really has none."], "caution": "Some of these results are doubtful; see the notes after them.", "structure": {"cell": {"a": 8.212, "b": 3.708, "c": 11.001, "beta": 91.56}, "sites": [["Tl", "2e", 0.1116, 0.25, 0.3526], ["Tl", "2e", 0.1429, 0.25, 0.8696], ["Tl", "2e", 0.6587, 0.25, 0.8798], ["Cr", "2e", 0.6092, 0.25, 0.3882], ["S", "2e", 0.1902, 0.25, 0.6057], ["S", "2e", 0.5849, 0.25, 0.6051], ["S", "2e", 0.5973, 0.25, 0.1643]], "relaxed_in": "r²SCAN+rVV10", "before_relaxation": {"source": "a calculated one from the Alexandria database", "space_group": "P2_1/m", "cell": {"a": 8.321, "b": 3.761, "c": 11.2, "beta": 90.73}, "sites": [["Tl", "2e", 0.1139, 0.25, 0.3582], ["Tl", "2e", 0.1435, 0.25, 0.8676], ["Tl", "2e", 0.6529, 0.25, 0.8776], ["Cr", "2e", 0.6085, 0.25, 0.3891], ["S", "2e", 0.1947, 0.25, 0.6073], ["S", "2e", 0.581, 0.25, 0.6021], ["S", "2e", 0.5989, 0.25, 0.1681]]}}, "values": {"formation_energy_eV_per_atom": -0.657, "energy_above_hull_meV_per_atom": 10, "cohesive_energy_eV_per_atom": 3.52, "band_gap_eV": 0.5, "gap_is_direct": false, "least_direct_gap_eV": 0.9, "density_g_per_cm3": 7.55, "volume_Å3_per_atom": 23.92, "magnetic_order": "antiferromagnetic", "kind_of_order_is_decided_in_this_method": false, "net_moment_μB_per_formula_unit": 0.0, "formation_energy_with_spin_orbit_eV_per_atom": -0.609, "band_gap_with_spin_orbit_eV": 0.42, "dimensions_of_bonding": 3, "is_polar": false, "nearest_neighbours_Å": {"Cr–S": 2.4, "Tl–S": 2.84}, "neighbours": {"Tl1": "5 S (1 at 2.84, 2 at 3.13 and 2 at 3.14 Å) and 6 Tl (2 at 3.67 and 4 at 3.71 Å)", "Tl2": "3 S (2 at 2.86 and 1 at 2.94 Å) and 6 Tl (4 at 3.67 and 2 at 3.71 Å)", "Tl3": "4 S (2 at 2.84, 1 at 3.07 and 1 at 3.18 Å) and 6 Tl (2 at 3.67 and 4 at 3.71 Å)", "Cr": "6 S at 2.40 to 2.48 Å [CrS₆ octahedron, angles 82 to 99°]", "S1": "2 Cr at 2.48 Å (97° apart) and 4 Tl (1 at 2.84, 1 at 2.94 and 2 at 3.14 Å)", "S2": "3 Cr (1 at 2.40 and 2 at 2.45 Å) and 3 Tl (1 at 3.07 and 2 at 3.13 Å)", "S3": "1 Cr at 2.46 Å and 5 Tl (2 at 2.84, 2 at 2.86 and 1 at 3.18 Å)"}, "shortest_distances_of_other_pairs_Å": {"Cr–Cr": 3.6, "Tl–Cr": 3.99}, "lowest_mixture_of_other_formulas": [{"formula": "Tl2S", "space_group": "P3", "share_of_atoms": 0.571, "formation_energy_eV_per_atom": -0.418, "structure_is_from": "the Materials Project"}, {"formula": "TlCr3S5", "space_group": "C2/m", "share_of_atoms": 0.429, "formation_energy_eV_per_atom": -0.998, "structure_is_from": "the Materials Project"}], "energy_above_that_mixture_meV_per_atom": 10}, "measured": ["Measured on Tl3CrS3 (phase not stated): saturation moment per atom 0.327 μB (powder, 3 K)."], "notes_on_the_results": {"notes": ["Through its 5 S, Tl1 shares edges with 4 Tl and 4 Cr, and corners with 5 Tl (Tl–S–Tl 74 to 159°) and 4 Cr. Through its 3 S, Tl2 shares edges with 1 Tl and 2 Cr, and corners with 9 Tl (Tl–S–Tl 74 to 163°). Through its 4 S, Tl3 shares edges with 3 Tl and 2 Cr, and corners with 8 Tl (Tl–S–Tl 74 to 163°) and 2 Cr. Through its 6 S, Cr shares edges with 8 Tl and 4 Cr, and corners with 6 Tl.", "The relaxed crystal is itself among the listed phases, one from Alexandria.", "The magnetic order is undecided, since the lowest states are too close to rank with confidence.", "The gap depends on the order: in r²SCAN+rVV10 and on the same k-points, another state, with a net moment of 3.0 μB per formula unit, has a gap that is 0.06 eV narrower."], "on_the_method": {"known_error": "On compounds with a large volume per atom in our tests, it missed measured formation enthalpies by 0.06 eV per atom and volumes by 1.7% on average. Its competing phases and elements may have used any of our builds. Put on one zero, their energies agreed within 0.13 meV per atom in nine of ten, but about one magnetic run in fifty ended in another state."}}, "run_times": {"relaxation_and_ground_state": ["The learned potential PET-OMat, first guess at the structure, which DFT may not use (14 atoms): 19 s on 4 vCPUs (Intel Xeon).", "Our DFT code, r²SCAN+rVV10 single point, 2 runs (14 atoms): 18 s (60 k-points, light settings) and 20 s (24 k-points, spin-polarised) on 4 vCPUs (Intel Xeon).", "Our DFT code, r²SCAN+rVV10 single point, 14 runs (spin-polarised): from 4 s (14 atoms, 60 k-points, light settings) to 28 s (28 atoms, 36 k-points, light settings) on 16 vCPUs, summing to 3.1 min.", "Our DFT code, r²SCAN+rVV10 relaxation, 3 runs (spin-polarised): from 10 s (14 atoms, 120 k-points, 2 steps) to 97 s (28 atoms, 60 k-points, 3 steps) on 16 vCPUs, summing to 2.0 min.", "Our DFT code, r²SCAN+rVV10 single point with band energies, 4 runs (28 atoms, spin-polarised): from 19 s (20 k-points, bands at 12 k-points) to 95 s (60 k-points, bands at 84 k-points) on 16 vCPUs, summing to 3.1 min.", "Our DFT code, r²SCAN+rVV10+SOC single point with band energies (28 atoms, 20 k-points, bands at 12 k-points): 40 s on 16 vCPUs (AMD EPYC).", "Together these used 2.4 vCPU-hours."]}}